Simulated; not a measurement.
{"formula": "ScZrInGa", "space_group": "P4mm", "property": "magnetic moments under pressure", "method": {"name": "r²SCAN, from cells of slightly less and more volume with the shape and atoms relaxed, at 0 K", "program": "dft", "known_error": "In our tests of r²SCAN on three strongly magnetic metals, the net moment's fall with pressure was within 12% of the measured one in two of them, but three times too small in YFe₂, and in 29 crystals whose d ln m/d ln V was 1 or more, another meta-GGA found no magnetic order in half, and typically differed by a factor of two in the rest."}, "notes": ["The remaining notes are on the crystal's structure and ground state.", "r²SCAN can give a metal moments that are too large, or that the real one lacks, and can choose the wrong order."], "caution": "The crystal's structure or ground state is in some doubt; see the notes after the results.", "structure": {"cell": {"a": 3.087, "c": 8.524}, "sites": [["Sc", "1a", 0, 0, 0], ["Zr", "1a", 0, 0, 0.4568], ["In", "1b", 0.5, 0.5, 0.7285], ["Ga", "1b", 0.5, 0.5, 0.2263]], "relaxed_in": "r²SCAN", "starting_structure": "a calculated one from the Alexandria database"}, "values": {"log_moment_slope_with_log_volume": 1.69, "hydrostatic_bulk_modulus_GPa": 89.1}, "ground_state": {"method": "r²SCAN", "program": "dft", "energy_above_hull_meV_per_atom": 93, "magnetic_order": "ferromagnetic", "kind_of_order_is_decided_in_this_method": false}, "notes_on_the_results": {"notes": ["With 2% less and more volume (steps of 0.02 in ln V), and the shape and atoms relaxed, in the same magnetic order, the pressure changes by +1.86 and −1.71 GPa, which is a bulk modulus of 89.1 GPa. Each 1% of volume changes a by 0.36% and c by 0.28%.", "The integral of the spin density's size, which is 0.16 μB per atom, changes by −3.32% when squeezed and by +3.42% when stretched, so d ln m/d ln V is 1.69. The net moment changes by −0.020 and +0.020 μB per formula unit.", "The remaining notes are on the crystal's structure and ground state.", "The magnetic order is undecided, since the lowest states are too close to rank with confidence."]}, "run_times": {"this_property": ["r²SCAN relaxation in a fixed cell, 7 runs (4 atoms, 2,560 k-points, spin-polarised): from 13 s (2 steps) to 23 s (3 steps) on 16 vCPUs (AMD EPYC), summing to 2.0 min."]}}